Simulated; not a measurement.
{"material": "amorphous Si₂₄S₇₆", "nominal_atomic_percent": {"S": 76.0, "Si": 24.0}, "how_its_cells_were_made": "A learned potential (a NEP) cooled 6 melts of about 100 atoms (starting temperature 1200 K) at 0.7 K/ps, under 0.3 GPa, and another, PET-MAD, annealed them. VASP, in r²SCAN+rVV10 without spin, then relaxed each glass's atoms and volume at 0 K. The melts were cooled under a load, which was chosen to bring six trial glasses near their measured densities. So fast a quench leaves more disorder than a real glass has, and the composition may really crystallise or unmix.", "cell": "Number 4 of 6. One cell's values scatter about the glass's.", "atoms_in_the_cell": {"S": 76, "Si": 24}, "structure": {"method": "A learned potential's quench, last relaxed in r²SCAN+rVV10 by our DFT code.", "cubic_cell_side_angstrom": 14.023, "positions_angstrom": {"S": [[4.77, 3.05, 3.86], [12.06, 13.53, 3.29], [6.33, 0.41, 12.25], [1.23, 2.91, 9.9], [9.76, 8.54, 11.05], [0.44, 4.08, 5.59], [4.38, 3.02, 10.6], [6.72, 8.13, 13.68], [4.27, 10.39, 5.9], [7.33, 13.15, 1.03], [8.56, 2.95, 12.13], [9.06, 13.8, 9.37], [6.68, 4.97, 9.44], [4.07, 13.95, 5.56], [4.78, 4.5, 9.11], [12.56, 1.69, 0.28], [0.23, 0.58, 6.0], [13.74, 12.11, 13.67], [8.05, 11.42, 11.78], [1.09, 9.98, 7.49], [0.85, 9.48, 5.48], [13.81, 10.95, 4.65], [9.76, 2.09, 2.37], [12.57, 6.32, 10.99], [10.38, 4.68, 0.34], [2.28, 3.68, 6.5], [12.88, 3.9, 2.66], [2.0, 8.49, 0.2], [1.1, 12.25, 3.61], [8.16, 3.98, 4.62], [9.61, 6.1, 8.91], [10.97, 9.12, 4.89], [9.03, 9.92, 7.51], [12.88, 8.0, 2.16], [4.19, 0.75, 1.21], [10.2, 4.21, 12.37], [3.02, 1.95, 9.56], [2.35, 5.54, 3.57], [5.14, 6.88, 0.02], [4.16, 9.81, 12.15], [9.9, 13.85, 12.81], [9.67, 8.86, 1.57], [6.43, 2.25, 6.92], [0.4, 1.88, 11.5], [6.94, 3.76, 13.05], [12.44, 10.58, 13.88], [0.81, 5.97, 4.92], [8.94, 13.48, 4.35], [11.09, 2.04, 5.63], [5.16, 5.46, 5.99], [6.74, 6.65, 10.8], [7.4, 9.03, 8.46], [12.28, 1.06, 8.76], [11.5, 11.87, 10.32], [3.17, 13.37, 0.14], [7.16, 0.45, 3.92], [1.76, 1.98, 13.01], [6.84, 2.77, 0.86], [13.0, 10.03, 1.85], [4.05, 8.44, 8.76], [8.28, 7.02, 6.02], [3.16, 6.41, 11.45], [3.37, 11.53, 1.19], [12.24, 8.34, 8.44], [6.49, 9.67, 1.04], [10.49, 5.95, 3.49], [1.21, 6.32, 8.61], [6.74, 12.79, 7.01], [0.95, 8.92, 10.59], [1.29, 11.58, 12.4], [1.43, 3.63, 0.24], [1.24, 1.31, 2.73], [11.33, 12.66, 6.81], [7.07, 6.74, 2.74], [7.59, 9.97, 4.25], [3.7, 12.02, 8.66]], "Si": [[8.46, 6.03, 4.17], [11.04, 13.33, 8.81], [3.6, 7.9, 12.9], [7.89, 13.16, 13.02], [12.24, 0.57, 6.69], [7.75, 8.76, 2.5], [10.92, 8.01, 3.05], [11.05, 7.3, 9.89], [6.19, 3.71, 5.34], [10.53, 0.88, 3.94], [0.05, 2.58, 1.5], [3.57, 4.45, 4.96], [13.76, 7.46, 9.62], [4.67, 12.3, 6.78], [11.37, 3.06, 1.39], [8.95, 8.97, 5.57], [2.65, 10.41, 13.57], [9.66, 12.66, 11.07], [6.14, 0.43, 5.83], [6.14, 0.79, 0.31], [8.35, 7.6, 9.77], [0.02, 0.03, 3.95], [3.22, 10.14, 7.73], [2.42, 7.59, 9.83]]}}, "density": {"method": "The volume that VASP's r²SCAN+rVV10 gave after the learned potential's quench.", "known_error": "It was about 4% under the measured density in 32 chalcogenide glasses and films.", "g_per_cm3": 1.87}, "thermal_conductivity": {"method": "Calculated by the harmonic theory of Allen and Feldman, in r²SCAN+rVV10 without spin, by our plane-wave PAW DFT code. That relaxed the cell's atoms again at its volume, to 0.003 eV/Å, and found its force constants by perturbation theory, at 300 eV and Γ. They were interpolated to 4×4×4 wavevectors, with the long-ranged forces of the Born charges. A mode's diffusivity sums its couplings to the others by the heat flux, and we gave that sum's delta function a Gaussian's standard deviation of 0.76 meV, which is four spacings of the lower half of the modes. The modes have Bose–Einstein statistics, and the structure is frozen at every temperature. Anharmonicity, the long free paths of sound waves, any electrons' heat and a film's interfaces are left out.", "known_error": "It usually reads low, and it failed its check on changes. For about 35 chalcogenide glasses and films at room temperature, it gave a median of about 0.75 of the measured value, and 0.6 to 1.15 for eight in ten. Most bulk selenides read about 0.7, as did Ge₂Sb₂Te₅, the best-measured film, while one laboratory's films and two Te-rich glasses mostly read high. It followed the changes among bulk Ge–Ga–Se glasses, but among like tellurides it did worse than assuming none. Other temperatures are unchecked, and many such glasses soften or crystallise below 600 K.", "cautions": ["Some of these results are doubtful; see the notes after them."], "at_300_k_w_per_m_k": 0.212, "along_x_y_and_z_at_300_k_w_per_m_k": [0.271, 0.151, 0.213], "by_temperature_w_per_m_k": {"100 K": 0.161, "150 K": 0.183, "200 K": 0.197, "250 K": 0.206, "300 K": 0.212, "400 K": 0.219, "500 K": 0.223, "600 K": 0.225}, "notes_on_the_results": {"cautions": ["In this cell, some interpolated modes away from Γ are imaginary, and are left out."]}}, "dielectric_response": {"method": "Perturbation theory in r²SCAN+rVV10 by our DFT code, on one shifted k-point, with the ions' part from the harmonic modes at Γ. One soft mode can dominate that part in a cell.", "known_error": "These weren't checked against measurements, and defect levels in a quenched cell's gap can inflate them. In 99 chalcogenide cells the electronic constant was a median 6% above that of a method in VASP, and the static one 9%.", "electronic_dielectric_constant": 3.84, "static_dielectric_constant": 4.69, "mean_born_charges_e": {"S": -0.75, "Si": 2.37}}, "run_times": ["r²SCAN+rVV10 relaxation, perturbation theory with a field and Allen–Feldman sums in our DFT code (100 atoms): 462 s on 16 vCPUs (AMD EPYC)."]}